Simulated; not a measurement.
{"formula": "Ni9PdPt2", "space_group": "P4/mmm", "property": "magnetic moments under pressure", "method": {"name": "r²SCAN, from cells of slightly less and more volume with the shape and atoms relaxed, at 0 K", "program": "dft", "known_error": "In our tests of r²SCAN on three strongly magnetic metals, the net moment's fall with pressure was within 12% of the measured one in two of them, but three times too small in YFe₂, and in 29 crystals whose d ln m/d ln V was 1 or more, another meta-GGA found no magnetic order in half, and typically differed by a factor of two in the rest."}, "notes": ["The values leave out spin–orbit coupling.", "The remaining notes are on the crystal's structure and ground state.", "r²SCAN can give a metal moments that are too large, or that the real one lacks, and can choose the wrong order."], "caution": "Some of these results are doubtful; see the notes after them.", "structure": {"cell": {"a": 3.622, "c": 10.835}, "sites": [["Ni", "1a", 0, 0, 0], ["Ni", "2e", 0, 0.5, 0.5], ["Ni", "2g", 0, 0, 0.3332], ["Ni", "4i", 0, 0.5, 0.1665], ["Pd", "1c", 0.5, 0.5, 0], ["Pt", "2h", 0.5, 0.5, 0.3325]], "relaxed_in": "r²SCAN", "starting_structure": "a calculated one from the Alexandria database"}, "values": {"log_moment_slope_with_log_volume": 0.69, "hydrostatic_bulk_modulus_GPa": 217}, "ground_state": {"method": "r²SCAN", "program": "dft", "energy_above_hull_meV_per_atom": 14, "magnetic_order": "ferromagnetic"}, "notes_on_the_results": {"notes": ["With 2% less and more volume (steps of 0.02 in ln V), and the shape and atoms relaxed, in the same magnetic order, the pressure changes by +4.57 and −4.11 GPa, which is a bulk modulus of 217 GPa. Each 1% of volume changes a by 0.34% and c by 0.32%.", "The integral of the spin density's size, which is 0.84 μB per atom, changes by −1.33% when squeezed and by +1.43% when stretched, so d ln m/d ln V is 0.69. The net moment changes by −0.088 and +0.100 μB per formula unit.", "Its elastic constants didn't settle whether the structure is mechanically stable, and these results are for it with its symmetry kept."]}, "run_times": {"this_property": ["r²SCAN relaxation in a fixed cell, 5 runs (12 atoms, 588 k-points, spin-polarised): from 15 s (2 steps) to 87 s (3 steps) on 16 vCPUs, summing to 4.2 min."]}}